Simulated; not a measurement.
{"formula": "MgHfBi", "space_group": "P4/nmm", "property": "relaxed structure and formation energy", "method": {"name": "r²SCAN", "program": "dft", "known_error": "On compounds other than oxides and halides in our tests, it missed measured formation enthalpies by 0.06 eV per atom and volumes by 1.6% on average. Its competing phases and elements may have used any of our builds. Put on one zero, their energies agreed within 0.13 meV per atom in nine of ten, but about one magnetic run in fifty ended in another state."}, "notes": ["A learned potential took the relaxation's first steps, and DFT finished it. No distortion of lower symmetry was looked for, except any that an order of spins or orbitals brings, so the crystal may be unstable against one.", "The hull is built from a list of measured and predicted phases of these elements, in the same method. Most of those were relaxed by a learned potential and then loosely by DFT, which in a few left the potential's cell as it was.", "In our tests the cohesive energies of 22 transition metals missed by 0.4 eV per atom on average, and a compound carries its elements' errors in proportion.", "Without spin–orbit coupling, which lowers free atoms of Tl, Pb, Bi and Po, the cohesive energy is too high.", "The states at the Fermi level are averaged over about 0.1 eV.", "The formation energy is relative to hcp Mg, hcp Hf and rhombohedral Bi.", "Our list of phases has no other structure of this formula, so none was compared."], "structure": {"origin_choice": 2, "cell": {"a": 4.355, "c": 7.563}, "sites": [["Mg", "2c", 0.25, 0.25, 0.3061], ["Hf", "2a", 0.75, 0.25, 0], ["Bi", "2c", 0.25, 0.25, 0.7021]], "relaxed_in": "r²SCAN", "before_relaxation": {"source": "a guess, made by putting other elements into a known structure and scaling its cell", "space_group": "P4/nmm", "origin_choice": 2, "cell": {"a": 4.386, "c": 7.483}, "sites": [["Mg", "2c", 0.25, 0.25, 0.3063], ["Hf", "2a", 0.75, 0.25, 0], ["Bi", "2c", 0.25, 0.25, 0.7031]]}}, "values": {"formation_energy_eV_per_atom": -0.31, "energy_above_hull_meV_per_atom": 0, "cohesive_energy_eV_per_atom": 3.76, "band_gap_eV": 0.0, "states_at_fermi_level_per_eV_per_atom": 0.24, "unenhanced_sommerfeld_coefficient_mJ_per_K2_per_mol_of_atoms": 0.58, "density_g_per_cm3": 9.54, "volume_Å3_per_atom": 23.9, "magnetic_order": "none", "formation_energy_with_spin_orbit_eV_per_atom": -0.279, "band_gap_with_spin_orbit_eV": 0.0, "states_at_fermi_level_with_spin_orbit_per_eV_per_atom": 0.27, "dimensions_of_bonding": 3, "is_polar": false, "nearest_neighbours_Å": {"Mg–Bi": 3.0, "Hf–Hf": 3.08}, "neighbours": {"Mg": "5 Bi (1 at 3.00 and 4 at 3.08 Å) and 4 Hf at 3.18 Å", "Hf": "4 Hf at 3.08 Å, 4 Bi at 3.13 Å and 4 Mg at 3.18 Å [cuboctahedron]", "Bi": "5 Mg (1 at 3.00 and 4 at 3.08 Å) and 4 Hf at 3.13 Å"}, "lowest_mixture_of_other_formulas": [{"formula": "Mg3Bi2", "space_group": "Ia-3", "share_of_atoms": 0.556, "formation_energy_eV_per_atom": -0.324, "structure_is_from": "the Materials Project"}, {"formula": "Hf2Bi", "space_group": "C2/m", "share_of_atoms": 0.333, "formation_energy_eV_per_atom": -0.212, "structure_is_from": "the Materials Project"}, {"formula": "Hf", "share_of_atoms": 0.111}], "energy_above_that_mixture_meV_per_atom": -59}, "notes_on_the_results": {"notes": ["The values with spin–orbit coupling rest on a further run, with no atom moved. All the others leave it out. In our tests on four compounds of Pb, formation energies lay 0.12 eV per atom below measured enthalpies on average without the coupling, and 0.03 below with it. The coupling's change in the states at the Fermi level is only rough, above all near a band's edge, since its tetrahedra aren't corrected for the bands' curvature.", "The relaxed crystal is itself among the listed phases, one from our own calculations.", "No lower state came from starting with parallel spins. The first, coarse run had moments, which died in the relaxation.", "Its electrons could fill whole bands, but these overlap the next by at least 1.78 eV."]}, "run_times": {"relaxation_and_ground_state": ["The learned potential PET-MAD, first guess at the structure, which DFT may not use (6 atoms): 9 s on 4 vCPUs (AMD EPYC).", "r²SCAN single point, 5 runs (6 atoms): from 7 s (216 k-points, light settings) to 13 s (216 k-points, spin-polarised, light settings) on 4 vCPUs (AMD EPYC), summing to 54 s.", "r²SCAN relaxation, 3 runs (6 atoms): from 11 s to 16 s (both of those: 294 k-points, spin-polarised, 6 steps) on 16 vCPUs, summing to 41 s.", "r²SCAN single point with band energies (6 atoms, 300 k-points, bands at 160 k-points): 14 s on 4 vCPUs (AMD EPYC).", "r²SCAN single point with density of states (6 atoms, 128 k-points, 1,024-point k-mesh for the density of states): 15 s on 4 vCPUs (AMD EPYC).", "r²SCAN+SOC single point with density of states (6 atoms, 128 k-points, 1,024-point k-mesh for the density of states): 16 s on 16 vCPUs (AMD EPYC).", "Together these used 21 vCPU-minutes."]}}